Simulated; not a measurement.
{"fragment": "H2O", "formula": "H2O", "face": "RuAl(100)", "about": "Part of a network of reactions for the thermal atomic layer deposition of RuAl on itself. The slab was cut from the crystal at rev-vdW-DF2's lattice (a = 2.993 Å), and is 8.8 Å thick, with its lowest 57% of atoms held and Al outermost. In rev-vdW-DF2 it had the lowest surface energy of 8 endings of 5 low-index faces that aren't polar, each in its smallest cell, at chemical potentials midway between those of the film's equilibria with its two neighbouring solids. In rev-vdW-DF2's tests of this slab with Cl, CO and an adatom, a finer k-mesh than the energies' moved an energy of adsorption by up to 0.02 eV (0.9%), a wider cell (where the site was the same) by 0.02 eV (0.9%), and more held layers by 0.02 eV (1.2%), where the percentages are of those energies' mean size.", "method": "Plane-wave PAW DFT. rev-vdW-DF2 made the structures and vibrations, from starts that learned potentials proposed, and r²SCAN+rVV10, optB88-vdW and RPBE are single points on those structures. optB88-vdW is close kin to rev-vdW-DF2, so their agreement shows little, and RPBE has no dispersion, so it binds large fragments too weakly. A star marks what is adsorbed. Each fragment is alone in its cell on a clean face, where a film that grows is crowded and rough. Energies are electronic, with no zero-point energy unless they say so. The slab is Al48Ru36, with its lowest 48 atoms held, in a cell of 1.07 nm² by 25 Å, with a dipole correction. Its k-mesh is 2×2 shifted for structures and 3×3 for energies, which are extrapolated from a Gaussian smearing of 0.2 eV. Each energy had a search for lower electronic states. rev-vdW-DF2's also tested for a magnet, and the other methods have spin only where it found one. Free molecules and solids were relaxed in rev-vdW-DF2 too, in cells and meshes of their own, and each method has one cutoff for them and the slab. Atoms count as bonded within 1.22 times the sum of their covalent radii plus 0.1 Å, and hollows of different stacking aren't told apart. Wavenumbers are with the slab held still, so by the reduced mass the stretch of a bond to one of its atoms is too low, by up to about half where that atom is much the lighter.", "search": "The learned potential PET-MAD relaxed 32 starts, which were made by docking it at random sites. It then tried 16 changes to the lowest. Another learned potential relaxed 96 more starts. DFT relaxed 2 of the proposed structures.", "known_errors": ["Against 9 binding energies of H, O and small molecules on Ru, Rh and Ir, derived from measurements, the mean absolute error was 0.33 eV (29% of the mean size) in rev-vdW-DF2, 0.49 (43%) in r²SCAN+rVV10, 0.33 (29%) in optB88-vdW and 0.29 (25%) in RPBE. In rev-vdW-DF2, all of them were too strong. RPBE's error is mostly that of NH₃ and two alkanes, which it binds too weakly or not at all. In rev-vdW-DF2, 7 differences between them of over 0.2 eV (0.61 on average) were 25% off, and 100% had the right sign. So rev-vdW-DF2 missed our pass mark (0.2 eV and 25%, with differences under 50% off and 85% right in sign). Trends between faces are barely tested. No measured case had a halogen, a precursor or a large ligand, or was on Mo or a compound.", "A random 75 early fragments were searched again, about three times as hard and from another seed. In rev-vdW-DF2 that found a state over 0.1 eV lower (3% of a mean formation energy) in 6 of them, by at most 0.8 eV. The larger ones among them had had about 50 to 65 starts on PET-MAD, where later ones have 112."], "adsorption_energy_eV": {"reaction": "H2O(g) → H2O*", "rev-vdW-DF2": -0.6, "r²SCAN+rVV10": -0.69, "optB88-vdW": -0.6, "RPBE": -0.29, "range": "0.40 eV, 73% of their mean size (0.09 eV without RPBE)", "signs": "agree"}, "desorption": {"about": "Whole, by detailed balance with an ideal gas, assuming that every collision sticks with no barrier, on 15 sites a nm². It may react sooner. The adsorbate's atoms vibrate harmonically on a rigid slab, with imaginary modes and those under 50 cm⁻¹ raised to that, which understates the entropy of what is loosely bound.", "°C": [200, 300, 400], "rev-vdW-DF2_zero_point_change_on_adsorbing_eV": 0.08, "free_energy_of_adsorption_at_10_Pa_eV": {"rev-vdW-DF2": [0.5, 0.72, 0.93], "r²SCAN+rVV10": [0.41, 0.62, 0.83], "optB88-vdW": [0.5, 0.71, 0.93], "RPBE": [0.81, 1.02, 1.24]}, "log10_rate_constant_per_s": {"rev-vdW-DF2": [9.6, 10.5, 11.2], "r²SCAN+rVV10": [8.6, 9.7, 10.4], "optB88-vdW": [9.6, 10.5, 11.1], "RPBE": [12.9, 13.2, 13.4], "range": [4.3, 3.5, 3.0], "range_without_RPBE": [1.0, 0.8, 0.8]}}, "in_rev-vdW-DF2": {"bonded": "O to 1 Al", "bonds_to_the_slab_Å": {"O1–Al(s)": [2.06]}, "own_bonds_Å": {"O1–H2": 0.98, "O1–H3": 0.98}, "bader_charge_e": -0.13, "bader_charges_e": {"O1": -1.25, "H2": 0.56, "H3": 0.56}, "work_function_eV": {"clean": 3.36, "with_it": 3.01}, "largest_move_of_a_slab_atom_Å": 0.09, "wavenumbers_cm-1": "84 98 184 248 547 590 1549 3465 3537", "structure_Å": "O1 0.00 0.00 2.13; H2 0.05 -0.97 2.29; H3 0.91 0.34 2.29; Al(s) -0.19 0.13 0.08"}, "run_times": ["a search for a fragment's poses with the learned potential PET-MAD (87 atoms): 107 s on 16 vCPUs (AMD EPYC).", "relaxations with a learned potential, and not DFT (87 atoms): 12 s on one shared H100.", "rev-vdW-DF2 relaxation of a slab, 3 runs (84 to 87 atoms): 28 to 72 s each on 16 vCPUs (AMD EPYC).", "rev-vdW-DF2 single point on a slab, with a search for lower electronic states, 3 runs (84 to 87 atoms): 19 to 214 s each on 16 vCPUs (AMD EPYC).", "r²SCAN+rVV10 single point on a slab, with a search for lower electronic states, 2 runs (84 to 87 atoms): 89 to 122 s each on 16 vCPUs (AMD EPYC).", "optB88-vdW single point on a slab, with a search for lower electronic states, 2 runs (84 to 87 atoms): 42 to 55 s each on 16 vCPUs (AMD EPYC).", "RPBE single point on a slab, with a search for lower electronic states, 2 runs (84 to 87 atoms): 21 to 39 s each on 16 vCPUs (AMD EPYC).", "rev-vdW-DF2 force constants of an adsorbate by finite differences in the DFT code (87 atoms): 276 s on 16 vCPUs (AMD EPYC)."]}